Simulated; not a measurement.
{"formula": "C4H5CdN2O4P", "space_group": "P2_1/c", "property": "spin–orbit splittings at the band edges", "method": {"name": "r²SCAN with spin–orbit coupling", "program": "dft", "known_error": "In our tests on 11 semiconductors with no atom heavier than tellurium, r²SCAN's split-off energies were typically 5% under the measured ones (in Carrier and Wei, arXiv:cond-mat/0403409), while its gaps are usually too narrow, and its spin splittings have had only one test against measurement (Sakano et al., arXiv:1205.3005)."}, "notes": ["The bands, and so the gap, were made self-consistent with spin–orbit coupling, with no atom moved.", "The crystal has an inversion, which with time reversal keeps every level twofold, so no band's spins are split.", "Coordinates of k are in the reciprocal axes of the conventional cell.", "The remaining notes are on the crystal's structure and ground state.", "The gap in r²SCAN+rVV10 is typically 20 to 30% too narrow, by our tests."], "values": {"r²SCAN_gap_without_the_coupling_eV": 2.84, "r²SCAN_gap_with_the_coupling_eV": 2.84, "valence_top_at": "zone-boundary point k = (0.5, 0, 0)", "conduction_bottom_at": "Γ", "valence_spin_splitting_meV": 0, "valence_spin_splitting_coefficient_α_eV_Å": 0, "conduction_spin_splitting_meV": 0, "conduction_spin_splitting_coefficient_α_eV_Å": 0}, "structure": {"cell": {"a": 12.379, "b": 5.455, "c": 10.721, "beta": 93.21}, "sites": [["Cd", "4e", 0.1088, 0.0939, 0.2197], ["C", "4e", 0.2689, 0.7308, 0.3799], ["C", "4e", 0.3669, 0.0276, 0.2842], ["C", "4e", 0.3656, 0.6388, 0.4352], ["C", "4e", 0.4611, 0.5608, 0.8439], ["P", "4e", 0.137, 0.6052, 0.4158], ["O", "4e", 0.0564, 0.7427, 0.3276], ["O", "4e", 0.1266, 0.6605, 0.5534], ["O", "4e", 0.1408, 0.1686, 0.8906], ["O", "4e", 0.2037, 0.118, 0.6065], ["N", "4e", 0.2718, 0.577, 0.8028], ["N", "4e", 0.4611, 0.7423, 0.418], ["H", "4e", 0.1724, 0.5481, 0.1026], ["H", "4e", 0.1849, 0.1837, 0.5219], ["H", "4e", 0.3666, 0.0223, 0.9948], ["H", "4e", 0.3656, 0.1831, 0.2213], ["H", "4e", 0.4615, 0.5278, 0.1679]], "relaxed_in": "r²SCAN+rVV10", "starting_structure": "a measured one from the Crystallography Open Database"}, "ground_state": {"method": "r²SCAN+rVV10", "program": "dft", "energy_above_hull_meV_per_atom": 209, "magnetic_order": "none"}, "notes_on_the_results": {"notes": ["Without the coupling, neither edge is a threefold level that lies clear of the other bands, so no split-off energy is given."]}, "run_times": {"this_property": ["r²SCAN single point, 2 runs (68 atoms): 12 s (16 k-points) and 20 s (60 k-points) on 16 vCPUs (AMD EPYC).", "r²SCAN single point with band energies, 2 runs (68 atoms, 16 k-points): 11 s (bands at 11 k-points) and 30 s (bands at 46 k-points) on 16 vCPUs (AMD EPYC).", "r²SCAN+SOC single point with band energies (68 atoms, 16 k-points, with a search for the band edges over many further k-points): 44 s on 16 vCPUs (AMD EPYC).", "Together these used 31 vCPU-minutes."]}}